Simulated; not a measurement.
{"formula": "CuAlS2", "space_group": "I-42d", "property": "point defect", "of": {"defect": "interstitial S"}, "method": {"name": "r²SCAN supercell at one k-point, searched from several starting structures in PBEsol, corrected for its size, and set against HSE06's band edges", "program": "VASP 6.6.1, with our DFT code for the band edges and the permittivity, and pydefect 0.10.1 for the correction", "known_error": "This sort of defect wasn't checked systematically, but donors' levels deeper than 0.1 eV were 0.4 eV from measured ones on average, and anion vacancies' 0.6 eV; formation energies were 0.5 eV off for Schottky and Frenkel pairs, nearly all in halides, and a like calculation of neutral oxygen vacancies was 0.8 eV off."}, "notes": ["Charges from +2 to −2 were calculated, in a supercell of 48 atoms whose images lie 9.9 Å apart. There, at one mean-value k-point, away from Γ, VASP relaxed 17 defect structures with PBEsol, and then, with r²SCAN, the best at each charge that the defect held. A relaxation stops, often at its first step in the second functional, once it is predicted to gain under 4 meV more in the first or 8 meV in the second, and that gain is counted. One that runs out of steps may have up to 50 meV left. The size correction (after Kumagai and Oba) uses a static permittivity of 7.8 to 8.1 by axis.", "Each charge's spin was chosen in PBEsol, at a k-point that splits degenerate levels, so a higher one may be the true one. Only its likeliest places were calculated, so a lower one may have been missed. Only the nearest neighbours are listed, so longer bonds may be left out. HSE06 often makes so wide a gap too narrow, by a few tenths of an eV or, in the widest, by over 2 eV, so levels may lie further from one edge or both than is given, and one just inside the true gap may be missed. The edges' error also passes into the formation energies of charged states, and of those with a shallow or localised carrier.", "The remaining notes are on the crystal's structure and ground state.", "r²SCAN puts Cu's and Ag's filled d levels too high, so such a compound's gap is typically 0.6 to 1.1 eV too narrow, and can close."], "caution": "Some of these results are doubtful; see the notes after them.", "values": {"host_band_gap_eV": 3.16, "stable_charges": [0, -1, -2], "further_charges_may_be_stable": true, "transition_levels": [{"charges": "0/-1", "above_valence_band_eV": 1.96, "below_conduction_band_eV": 1.19}, {"charges": "-1/-2", "above_valence_band_eV": 2.41, "below_conduction_band_eV": 0.75}], "formation_energy_with_fermi_level_at_valence_band_top_eV": {"0": 2.58, "-1": 4.54, "-2": 6.95}, "formation_energy_with_fermi_level_in_mid_gap_eV": 2.58, "growth_for_these_energies": {"favours_the_defect": "most", "chemical_potentials_from_elements_at_0_K_eV": {"S": 0.0}, "in_equilibrium_with": ["elemental S"]}, "opposite_growth": {"chemical_potentials_from_elements_at_0_K_eV": {"S": -1.47}, "in_equilibrium_with": ["elemental Cu", "solid CuAl₅S₈ from the Materials Project"], "adds_to_formation_energy_eV": 1.47}, "unpaired_electrons": {"0": 0, "-1": 1, "-2": 0}, "capture_of_a_carrier": {"charge_before": -1, "captures": "hole", "zero_phonon_line_eV": 1.96, "relaxation_energy_eV": 0.64, "mean_phonon_energy_meV": null, "huang_rhys_factor": null, "classical_barrier_to_nonradiative_capture_eV": null, "emission_peak_if_radiative_eV": 1.32, "emission_width_at_300_K_eV": 0.44}}, "structure": {"cell": {"a": 5.294, "c": 10.478}, "sites": [["Cu", "4a", 0, 0, 0], ["Al", "4b", 0, 0, 0.5], ["S", "8d", 0.2568, 0.25, 0.125]], "relaxed_in": "r²SCAN", "starting_structure": "a measured one from the Crystallography Open Database"}, "ground_state": {"method": "r²SCAN", "program": "our DFT code", "energy_above_hull_meV_per_atom": 0, "magnetic_order": "none"}, "notes_on_the_results": {"notes": ["Aligned by the mean electrostatic potential, HSE06's valence-band top lies 0.82 eV below r²SCAN's, and its conduction-band bottom 0.04 eV above r²SCAN's, whose gap is 2.29 eV with the supercell's settings. Unless it is said below, a deep level stays put while those edges move, so its depth changes by that edge's shift.", "It isn't clear whether one of its orbitals shifts with a band edge from r²SCAN to HSE06, which leaves its donor level (between 2.56 and 3.16 eV below the conduction-band bottom) unsettled.", "At a charge of −2, it has 2 Al at 2.27 Å and 2 Cu at 2.29 Å. At a charge of −1, with one unpaired electron and 63% of the atoms' spin on two Cu and one S, it has 2 Cu at 2.22 Å and 2 Al at 2.27 Å. At a charge of 0, it has 1 S at 2.08 Å and 2 Al at 2.19 to 2.38 Å, and one S atom has moved 1.0 Å away from it.", "At a charge of −1 the defect can capture a hole from the valence-band top, which frees 1.96 eV. The atoms then rearrange, by 31.7 amu^½ Å in mass-weighted distance, and give 0.64 eV to phonons, so the emission peaks at 1.32 eV. Of that relaxation, 0.07 eV is the correction for the cell's size, mostly for the ions' polarisation beyond it. The motion and its forces are only those within the cell. An atom moves by 1.5 Å or more, so that distance is too long if a like site lies nearer. By the forces that set off that motion, the phonons' mean energy is 18 meV, and so the Huang–Rhys factor is 36. That makes the band 0.25 eV wide at half its height in the cold, and 0.44 eV at 300 K. The two states' parabolas cross 0.68 eV up, which is the classical barrier to capture without light. Any error in HSE06's gap passes into these energies. One pair of parabolas doesn't describe so long a move, so the phonons' energy, the Huang–Rhys factor and the barrier can't be trusted. In our tests in GaN, this method's emission peaks were 0.15 to 0.9 eV too low.", "These numbers aren't settled, and are only for information. With the Fermi level at the valence-band top, the formation energy came out at 3.96 eV at a charge of +2 and 2.80 eV at +1."]}, "run_times": {"this_property": ["Our DFT code, r²SCAN single point (8 atoms, 75 k-points): 2 s on 4 vCPUs (AMD EPYC).", "Our DFT code, HSE06 single point with band energies (8 atoms, 75 k-points, bands at 2 k-points): 17 s on 16 vCPUs (AMD EPYC).", "Our DFT code, r²SCAN single point with band energies (8 atoms, 147 k-points, bands at 4 k-points): 3 s on 4 vCPUs (AMD EPYC).", "Our DFT code, r²SCAN DFPT Γ-point phonons, permittivity and Born charges with their ground state (8 atoms, 5×5×5 k-mesh, 6×6×6 k-mesh for the field's response in a reduced basis): 66 s on 16 vCPUs (AMD EPYC).", "pydefect, finite-size charge corrections, 23 runs: 2 to 3 s each on 4 vCPUs (Intel Xeon), summing to 47 s.", "Its runs, timed or not, include those on the perfect crystal, and any on an element, but not those behind its hull of competing phases."]}}